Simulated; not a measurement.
{"formula": "TlCr5Se8", "space_group": "C2/m", "property": "a calculation that gave no result", "of": "relaxed structure and ground state", "method": {"name": "r²SCAN-L", "program": "VASP 6.6.1", "in_general": "The crystal is relaxed with density functional theory in VASP, a plane-wave PAW code, using r²SCAN-L, a meta-GGA functional that takes the density's Laplacian in place of the orbitals' kinetic energy, with spin. DFT starts from a learned potential's guess (PET-MAD or PET-OMat) where that lies near the starting structure, and from the starting structure too where the guess goes far. A few collinear magnetic orders are tried wherever a moment survives, and the relaxation keeps the starting symmetry unless such an order lowers it. All this is at 0 K, for perfectly ordered crystals, without zero-point energy, spin–orbit coupling, a Hubbard U or long-range dispersion forces. VASP gives the energies, forces and stresses, and our own optimiser moves the atoms and the cell, with the stress corrected for the finite cutoff. With moments it converges badly in VASP at these settings. In our tests on 16 small magnets a tenth of its runs failed, and only four crystals had a result after four or more hours on 16 CPUs. Four elements that it doesn't take here converged in it to energies that seem too low by over 0.1 eV per atom, and a compound could do the same."}, "notes": ["Its times may leave out other runs that it had begun."], "structure": {"relaxed_in": null, "starting_structure": "a measured one from the Crystallography Open Database", "before_relaxation": {"space_group": "C2/m", "cell": {"a": 18.699, "b": 3.594, "c": 8.942, "beta": 104.7}, "sites": [["Tl", "2a", 0, 0, 0], ["Cr", "2d", 0, 0.5, 0.5], ["Cr", "4i", 0.1571, 0, 0.4819], ["Cr", "4i", 0.2046, 0, 0.8336], ["Se", "4i", 0.0738, 0, 0.6613], ["Se", "4i", 0.2604, 0, 0.3425], ["Se", "4i", 0.3319, 0, 0.007], ["Se", "4i", 0.415, 0, 0.6789]]}}, "notes_on_the_results": {"notes": ["The electrons settled in another state when the bands were calculated."]}, "run_times": {"this_calculation": ["VASP, r²SCAN-L single point, 2 runs (14 atoms, light settings): 6.0 min (36 k-points) and 6.3 min (25 k-points, spin-polarised) on 4 vCPUs (AMD EPYC).", "VASP, r²SCAN-L single point, 35 runs (spin-polarised): from 3.6 min (14 atoms, 36 k-points, light settings) to 73 min (28 atoms, 20 k-points, light settings) on 16 vCPUs, summing to 9.9 h.", "VASP, r²SCAN-L single point (56 atoms, 16 k-points, spin-polarised, light settings): 74 min on 32 vCPUs (AMD EPYC).", "The learned potential PET-OMat, finite-difference Hessian to precondition DFT's relaxation, 9 runs: from 8 s (14 atoms) to 14 s (28 atoms) on 4 vCPUs, summing to 97 s.", "VASP, r²SCAN-L relaxation, 2 runs (14 atoms, 40 k-points, spin-polarised, 6 steps): 1.7 to 3.5 h each on 16 vCPUs (AMD EPYC).", "VASP, r²SCAN-L relaxation, 7 runs (spin-polarised): from 42 min (14 atoms, 80 k-points, 3 steps) to 6.3 h (28 atoms, 20 k-points, 8 steps) on 32 vCPUs, summing to 19 h.", "VASP, r²SCAN-L single point with band energies, 3 runs (28 atoms, 40 k-points, spin-polarised): from 4.8 h (bands at 148 k-points) to 7.5 h (bands at 163 k-points) on 32 vCPUs (AMD EPYC), summing to 17 h.", "Together these used 1430 vCPU-hours."]}}